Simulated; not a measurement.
{"formula": "Sr3AlAs3", "space_group": "Cmce", "property": "Bader charges", "method": {"name": "r²SCAN+rVV10, with Bader's analysis of the density", "program": "our DFT code", "known_error": "In our tests on over 100 crystals, our DFT code's and VASP's mean charges of an element differed by 0.01 e in the median, and by about 0.3 e at most, in perchlorates, where our DFT code's match a calculation with all the electrons."}, "notes": ["A Bader charge is not an oxidation state: in a salt it's usually smaller, and in an alloy it also counts how the atoms share the space.", "Our own script averages the atoms' charges, and gives any maximum of the density on a bond between two like atoms of a non-metal or metalloid to those atoms.", "The remaining notes are on the crystal's structure and ground state.", "The gap in r²SCAN+rVV10 is typically 20 to 30% too narrow, by our tests."], "caution": "The crystal's structure or ground state is in some doubt; see the notes after the results.", "values": {"mean_charges_e": {"Sr": 1.43, "Al": 1.93, "As": -2.07}, "mean_basin_volumes_Å3": {"Sr": 20.8, "Al": 7.3, "As": 43.2}}, "structure": {"cell": {"a": 19.129, "b": 6.564, "c": 12.688}, "sites": [["Sr", "8f", 0, 0.174, 0.1512], ["Sr", "16g", 0.1769, 0.1877, 0.8687], ["Al", "8d", 0.4153, 0, 0], ["As", "8f", 0, 0.2096, 0.3976], ["As", "16g", 0.1586, 0.2042, 0.6201]], "relaxed_in": "r²SCAN+rVV10", "starting_structure": "a measured one from the Crystallography Open Database"}, "ground_state": {"method": "r²SCAN+rVV10", "program": "our DFT code", "energy_above_hull_meV_per_atom": 0, "magnetic_order": "none"}, "notes_on_the_results": {"notes": ["The remaining notes are on the crystal's structure and ground state.", "Learned potentials relaxed some other structures of this formula and put them higher, and DFT didn't calculate them, so one may still be lower."]}, "run_times": {"this_property": ["Our DFT code, r²SCAN+rVV10 single point with Bader charges (28 atoms, 48 k-points): 24 s on 16 vCPUs (AMD EPYC)."]}}